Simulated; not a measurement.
{"formula": "La2O3", "space_group": "P-3m1", "property": "a dopant's or impurity's charge states, levels and formation energy", "of": {"defect": "K on La's site"}, "series": ["Guests on La's site in La2O3 (P-3m1)", "K on La's site in different crystals"], "results": {"r²SCAN": {"method": {"name": "r²SCAN supercell at one k-point, searched from several starting structures in PBEsol, corrected for its size, and set against HSE06's band edges, with the energies of the states that are stable or nearly so from a larger supercell of 120 atoms", "program": "VASP 6.6.1 for the supercells and the alignment of the band edges, and our DFT code for the host's permittivities, gap in HSE06 and competing phases, with our own scripts for the search, the relaxations and the size correction", "known_error": "As it's run here, against 16 measured levels of s and p elements on a site (12 in Si or Ge), this method was 0.09 eV off on average, or 7% of the gap (34% at worst), where guessing mid-gap is 31% off. That passed our mark. It gave no value for 2 more. The tests of the method as it's run here weren't blind: the calculation, and our rules for which values count, were refined after results on those cases had been seen, though nothing was fitted to them. Formation energies were checked only for 8 interstitial 3d metals in Si, and were 0.43 eV (16%) from measured ones on average, and mostly too low.", "formation_energies": "They are VASP's, all lowered by 0.05 eV, which is our DFT code's difference from it on single points at a charge of −2, each with its own elements. That is because VASP's PAW files here are lighter."}, "values": {"host_band_gap_in_HSE06_eV": 5.28, "stable_charges": [0, -2], "further_charges_may_be_stable": true, "transition_levels": [{"charges": "0/-2", "above_valence_band_eV": 1.02, "below_conduction_band_eV": 4.26}], "formation_energy_with_fermi_level_at_valence_band_top_eV": {"0": 2.73, "-2": 4.78}, "formation_energy_with_fermi_level_in_mid_gap_eV": -0.5, "growth_for_these_energies": {"favours_the_defect": "most", "chemical_potentials_from_elements_at_0_K_eV": {"K": -1.71, "La": -7.53}, "in_equilibrium_with": ["O₂ gas at 1000 K and 1 bar", "solid KLaO₂ from the Materials Project"]}}, "bader_charges": {"method": "Bader's partition of r²SCAN's density in our DFT code, on VASP's structures and spins, in units of e. They are usually much smaller than formal charges.", "by_the_cell's_charge": {"+1": {"atom_that_it_replaces": 2.09, "nearest_neighbours": [{"element": "O", "count": 7, "mean_charge": -1.12, "in_the_perfect_crystal": -1.4}]}, "0": {"atom_that_it_replaces": 2.09, "nearest_neighbours": [{"element": "O", "count": 5, "mean_charge": -1.25, "in_the_perfect_crystal": -1.38}]}, "−2": {"atom_that_it_replaces": 2.09, "nearest_neighbours": [{"element": "O", "count": 7, "mean_charge": -1.4, "in_the_perfect_crystal": -1.4}]}}}, "second_code": {"method": "Our DFT code repeated the stable states in r²SCAN as single points on VASP's structures and spins, with its own PAW files and its own energies of the elements. It then searched each for a lower electronic state, with the spin free and the atoms held. The structures, the band edges, any change in a larger supercell and any hydrogen-like estimate are taken from the first calculation, so those aren't checked.", "levels_above_valence_band": {"(0/−2)": {"VASP_eV": 1.02, "dft_eV": 1.03, "difference_as_percent_of_the_gap": 0.0}}, "formation_energy_from_the_elements_in_mid_gap": {"VASP_eV": 5.38, "dft_eV": 5.33, "difference_as_percent": -1.0}, "search_by_charge": {"+1": "It found no state more than 0.05 eV lower.", "0": "It found no state more than 0.05 eV lower.", "−2": "It found no state more than 0.05 eV lower."}}}, "HSE06": {"method": {"name": "HSE06 supercell at one k-point, with the atoms relaxed from where r²SCAN left them after a search in PBEsol, and also from where the other hybrid did, and corrected for its size, with r²SCAN's changes of energy in a larger supercell of 120 atoms", "program": "Our DFT code, after the semilocal runs in VASP 6.6.1, with our own scripts for the search, the relaxations and the size correction", "known_error": "As it's run here, against 18 measured levels of s and p elements on a site (13 in Si or Ge), this method was 0.08 eV off on average, or 9% of the gap (36% at worst), and mostly too high, where guessing mid-gap is 32% off. That passed our mark. The tests of the method as it's run here weren't blind: the calculation, and our rules for which values count, were refined after results on those cases had been seen, though nothing was fitted to them."}, "values": {"host_band_gap_eV": 5.23, "stable_charges": null, "transition_levels": [{"charges": "+2/+1", "above_valence_band_eV": null, "below_conduction_band_eV": null}, {"charges": "+1/0", "above_valence_band_eV": null, "below_conduction_band_eV": null}, {"charges": "0/-2", "above_valence_band_eV": 1.17, "below_conduction_band_eV": 4.07}]}}, "DD-RSH-CAM": {"method": {"name": "DD-RSH-CAM supercell at one k-point, with the atoms relaxed from where r²SCAN left them after a search in PBEsol, and also from where the other hybrid did, and corrected for its size, with r²SCAN's changes of energy in a larger supercell of 120 atoms", "program": "Our DFT code, after the semilocal runs in VASP 6.6.1, with our own scripts for the search, the relaxations and the size correction", "known_error": "As it's run here, against 16 measured levels of s and p elements on a site (13 in Si or Ge), this method was 0.10 eV off on average, or 10% of the gap (42% at worst), and mostly too high, where guessing mid-gap is 31% off. That passed our mark. It gave no value for 2 more. The tests of the method as it's run here weren't blind: the calculation, and our rules for which values count, were refined after results on those cases had been seen, though nothing was fitted to them."}, "values": {"host_band_gap_eV": 6.23, "stable_charges": null, "transition_levels": [{"charges": "+2/0", "above_valence_band_eV": null, "below_conduction_band_eV": null}, {"charges": "0/-2", "above_valence_band_eV": 1.96, "below_conduction_band_eV": 4.27}]}}}, "formation_energy_from_the_elements_in_mid_gap": {"about": "The guest comes from its element at 0 K, and any atom that it replaces returns to its own, so no compound limits their chemical potentials. The Fermi level is in the middle of HSE06's gap, and each method has its own lowest charge there. The elements have r²SCAN's structures and magnetic orders in each method, but for weak moments and moves worth under 0.05 eV, and any change that r²SCAN found in a larger supercell is added in each. Unless it's noted otherwise, the r²SCAN and rev-vdW-DF2 values are VASP's, shifted by our DFT code's difference from it on single points in r²SCAN. The HSE06 value comes from the same code and supercells as its levels, with no dispersion forces. The rev-vdW-DF2 value comes from single points in VASP on r²SCAN's structures and spins, at each charge within 0.5 eV of the lowest in r²SCAN. HSE06's and rev-vdW-DF2's formation energies haven't been checked against measurements. HSE06's value rests on elemental La, and a hybrid is poorly suited to a metal with partly filled d bands.", "r²SCAN": {"program": "VASP, shifted towards our DFT code", "charge": -2, "energy_eV": 5.33}, "HSE06": {"program": "our DFT code", "charge": -2, "energy_eV": 5.43, "by_charge_with_fermi_level_at_valence_band_top_eV": {"0": 8.33, "−2": 10.66}}, "rev-vdW-DF2": {"program": "VASP, shifted towards our DFT code", "charge": -2, "energy_eV": 4.8}, "agreement": {"on_the_sign": "they agree", "spread_eV": 0.63, "spread_as_percent_of_the_mean_size": 12}}, "explaining_quantities": {"about": "These are for the first supercell, and the charges that came out stable, except those whose energy is only an estimate. Each functional relaxes from the last one's structure, and stops once it's predicted to gain under 8 meV more (16 in r²SCAN, after its first step), so distances may be a few hundredths of an Å off its own minimum, or still the last one's. One k-point can split bonds that should be equal, by as much as 6% for a soft centre in a narrow gap, and so a splitting of that size doesn't show a real distortion. A guest's move off its site may be false too. Orbitals are Kohn–Sham ones at the supercell's one k-point, which misses the band edges, and count from that functional's own valence-band top with no correction for the cell's charge, so they aren't transition levels. The nearest atoms needn't all be bonded.", "host_band_edges_on_r²SCAN's_structure_with_the_mean_potentials_aligned": {"r²SCAN": {"valence_band_top_eV": 0.0, "conduction_band_bottom_eV": 4.24}, "HSE06": {"valence_band_top_eV": -0.69, "conduction_band_bottom_eV": 4.59}}, "host_static_permittivity_in_r²SCAN_principal_values": [26.0, 26.0, 26.7], "r²SCAN": {"moments_and_shares": "within VASP's atomic spheres", "nearest_atoms_of_the_replaced_atom_Å": {"O": [2.36, 2.36, 2.36, 2.45, 2.73, 2.73, 2.73]}, "by_charge": {"+1": {"is_settled": false, "nearest_atoms_Å": {"O": [2.49, 2.55, 2.57, 2.6, 2.64, 2.78, 2.83, 3.09]}, "guest_off_its_site_Å": 0.55, "largest_move_of_a_host_atom_Å": 0.83, "the_cell's_moment_μB": 1, "moment_on_the_guest_μB": 0.0, "highest_filled_orbital": {"eV": -0.02, "percent_on_the_guest": 1}, "lowest_empty_orbital": {"eV": 0.51, "percent_on_the_guest": 0}}, "0": {"nearest_atoms_Å": {"O": [2.41, 2.45, 2.51, 2.68, 2.79, 3.0, 3.07]}, "guest_off_its_site_Å": 0.25, "largest_move_of_a_host_atom_Å": 2.02, "the_cell's_moment_μB": 0, "highest_filled_orbital": {"eV": 0.09, "percent_on_the_guest": 2}, "lowest_empty_orbital": {"eV": 3.9, "percent_on_the_guest": 2}}, "-2": {"nearest_atoms_Å": {"O": [2.54, 2.54, 2.54, 2.9, 2.9, 2.91, 2.92]}, "guest_off_its_site_Å": 0.07, "largest_move_of_a_host_atom_Å": 0.4, "the_cell's_moment_μB": 0, "highest_filled_orbital": {"eV": -0.01, "percent_on_the_guest": 0}, "lowest_empty_orbital": {"eV": 4.38, "percent_on_the_guest": 0}}}}, "HSE06": {"moments_and_shares": "Hirshfeld's and Voronoi's, in our DFT code", "nearest_atoms_of_the_replaced_atom_Å": {"O": [2.36, 2.36, 2.36, 2.44, 2.73, 2.73, 2.73]}, "by_charge": {"+2": {"is_settled": false, "nearest_atoms_Å": {"O": [2.44, 2.47, 2.54, 2.62, 2.87, 3.0, 3.01]}, "guest_off_its_site_Å": 0.24, "largest_move_of_a_host_atom_Å": 2.33, "the_cell's_moment_μB": 0, "highest_filled_orbital": {"eV": -0.05, "percent_on_the_guest": 0}, "lowest_empty_orbital": {"eV": 1.64, "percent_on_the_guest": 1}}, "+1": {"is_settled": false, "nearest_atoms_Å": {"O": [2.49, 2.57, 2.59, 2.62, 2.64, 2.81, 2.88, 3.09]}, "guest_off_its_site_Å": 0.55, "largest_move_of_a_host_atom_Å": 0.89, "the_cell's_moment_μB": 1, "moment_on_the_guest_μB": 0.0, "highest_filled_orbital": {"eV": -0.03, "percent_on_the_guest": 1}, "lowest_empty_orbital": {"eV": 2.0, "percent_on_the_guest": 0}}, "0": {"is_settled": false, "nearest_atoms_Å": {"O": [2.42, 2.47, 2.53, 2.7, 2.82, 3.02, 3.09]}, "guest_off_its_site_Å": 0.24, "largest_move_of_a_host_atom_Å": 2.07, "the_cell's_moment_μB": 0, "highest_filled_orbital": {"eV": 0.03, "percent_on_the_guest": 1}, "lowest_empty_orbital": {"eV": 5.13, "percent_on_the_guest": 3}}, "-2": {"is_settled": false, "nearest_atoms_Å": {"O": [2.56, 2.56, 2.56, 2.92, 2.92, 2.92, 2.93]}, "guest_off_its_site_Å": 0.07, "largest_move_of_a_host_atom_Å": 0.42, "the_cell's_moment_μB": 0, "highest_filled_orbital": {"eV": -0.03, "percent_on_the_guest": 0}, "lowest_empty_orbital": {"eV": 5.43, "percent_on_the_guest": 1}}}}, "DD-RSH-CAM": {"moments_and_shares": "Hirshfeld's and Voronoi's, in our DFT code", "nearest_atoms_of_the_replaced_atom_Å": {"O": [2.36, 2.36, 2.36, 2.44, 2.73, 2.73, 2.73]}, "by_charge": {"+2": {"is_settled": false, "nearest_atoms_Å": {"O": [2.44, 2.48, 2.52, 2.63, 2.85, 2.94, 2.99]}, "guest_off_its_site_Å": 0.27, "largest_move_of_a_host_atom_Å": 2.35, "the_cell's_moment_μB": 0, "highest_filled_orbital": {"eV": -0.06, "percent_on_the_guest": 0}, "lowest_empty_orbital": {"eV": 3.34, "percent_on_the_guest": 2}}, "0": {"is_settled": false, "nearest_atoms_Å": {"O": [2.43, 2.46, 2.52, 2.71, 2.82, 3.02, 3.11]}, "guest_off_its_site_Å": 0.25, "largest_move_of_a_host_atom_Å": 2.11, "the_cell's_moment_μB": 0, "highest_filled_orbital": {"eV": 0.0, "percent_on_the_guest": 1}, "lowest_empty_orbital": {"eV": 6.22, "percent_on_the_guest": 3}}, "-2": {"is_settled": false, "nearest_atoms_Å": {"O": [2.57, 2.57, 2.57, 2.94, 2.94, 2.94, 2.94]}, "guest_off_its_site_Å": 0.07, "largest_move_of_a_host_atom_Å": 0.44, "the_cell's_moment_μB": 0, "highest_filled_orbital": {"eV": -0.05, "percent_on_the_guest": 0}, "lowest_empty_orbital": {"eV": 6.47, "percent_on_the_guest": 1}}}}}, "structure": {"host": {"relaxed_in": "r²SCAN", "relaxed_by": "our DFT code", "cell": {"a": 3.935, "c": 6.127}, "sites": [["La", "2d", "1/3", "2/3", 0.2462], ["O", "1a", 0, 0, 0], ["O", "2d", "1/3", "2/3", 0.6461]], "starting_structure": "a calculated one from the Materials Project"}, "defect_in_r²SCAN": {"supercell_vectors_Å": [[7.871, 0.0, -6.127], [-3.935, 6.816, -6.127], [3.935, 6.816, 6.127]], "the_16_nearest_atoms_from_the_guest_by_charge_Å": {"+1, not settled": [["O", 0.03, 1.8, 1.71], ["O", -0.01, 0.67, 2.46], ["O", 2.06, -1.04, 1.14], ["O", -2.02, -0.99, 1.31], ["O", -0.12, -2.4, -1.1], ["O", -2.1, 1.52, -1.01], ["O", 2.16, 1.51, -1.03], ["O", 0.02, 0.16, -3.09], ["La", 2.01, -0.96, -2.49], ["La", -1.94, -1.02, -2.54], ["La", 0.02, 2.46, -2.49], ["La", -1.89, -3.16, 0.62], ["La", 1.95, -3.26, 0.5], ["La", -3.87, 0.21, 0.54], ["La", 3.92, 0.16, 0.53], ["La", 1.92, -0.96, 3.48]], "0": [["O", -1.14, -1.9, -0.93], ["O", -0.18, 2.33, 0.72], ["O", 1.93, -1.39, 0.8], ["O", -0.24, -0.18, 2.66], ["O", 2.06, 0.93, -1.64], ["O", 0.03, -2.55, -1.59], ["O", -2.46, 1.04, -1.51], ["O", -0.2, -0.13, -3.59], ["La", -0.17, 2.12, -2.92], ["La", 3.72, -0.13, 0.09], ["La", -0.21, 2.1, 3.06], ["La", 1.86, -1.2, -3.03], ["La", 1.78, 3.32, 0.07], ["La", 1.77, -1.32, 3.12], ["La", -2.19, 3.21, 0.02], ["La", -2.23, -1.2, -3.01]], "-2": [["O", -2.08, -1.23, 0.78], ["O", -0.03, 2.42, 0.78], ["O", 2.11, -1.19, 0.78], ["O", 0.08, -2.47, -1.51], ["O", -2.18, 1.17, -1.52], ["O", 2.1, 1.31, -1.52], ["O", 0.0, 0.0, 2.92], ["O", 0.0, 0.0, -3.51], ["La", 0.03, 2.27, -2.89], ["La", -1.99, -1.11, -2.89], ["La", 1.95, -1.17, -2.89], ["La", -1.99, -1.19, 3.14], ["La", 2.02, -1.12, 3.14], ["La", -0.04, 2.32, 3.14], ["La", 3.93, 0.07, 0.07], ["La", -2.02, 3.37, 0.07]]}}}, "notes": {"on all the methods": ["Charges from +4 to −2 were calculated, in a supercell of 60 atoms whose images lie 10.0 Å apart. There, at one mean-value k-point, away from Γ, VASP relaxed 67 defect structures with PBEsol, and then, with r²SCAN, the best at each charge that the defect held. A relaxation stops, often at its first step in the second functional, once it is predicted to gain under 4 meV more in the first or 8 meV in the second (16 after its first step), and that gain is counted. One that runs out of steps may have up to 50 meV left. The size correction (after Kumagai and Oba) uses a static permittivity of 26 to 27 by axis. Of the structures in PBEsol, 28 began from random distortions, at charges of +1, 0 and −2, and 23 of these came to no usable end. Where PBEsol left other forms near the best there, the lowest few were relaxed in r²SCAN too. Last, six in PBEsol began from the best structure of a nearby charge. That stage found no clearly lower state that is counted. Since the first supercell's size can decide between close structures, one more of them, at a charge of +1, was relaxed in r²SCAN in a larger one too. No clearly lower state came of that.", "Much of the conduction-band bottom lies on La, whose 4f levels r²SCAN misplaces, so the defect's levels are less sure than usual.", "Only the nearest neighbours are listed, so longer bonds may be left out.", "Every value leaves out spin–orbit coupling, which in r²SCAN hardly changes the host's gap.", "The host was relaxed with its symmetry kept. On a coarser k-mesh that both codes took, VASP's gap with the supercell's PAW files differs from our DFT code's in HSE06 by +0.012 eV (+0.2%), and in DD-RSH-CAM by +0.013 eV (+0.2%).", "DD-RSH-CAM's share of exact exchange comes from the electronic permittivity in r²SCAN, and wasn't made self-consistent. Fitted to the screening in the random-phase approximation on r²SCAN's bands, its inverse range is 1.44 Å⁻¹.", "The search can still miss a lower structure. In 91 settled defects of a random sample, twelve further random starting structures at each charge that they held lowered the least energy at some Fermi level by over 0.1 eV in 11, in r²SCAN's first supercell. The median of those falls was 0.4 eV (17% of the gap), and the largest 1.9 eV. Counting unstable charges too, 27 of 424 states fell by over 0.1 eV. This record's values include no such further random structures.", "To scale any error here, 0.1 eV is 1.9% of this crystal's gap in HSE06. The tests and other runs of ours that the methods' notes cite mostly used earlier builds of the programs."], "on r²SCAN": ["Aligned by the mean electrostatic potential, HSE06's valence-band top lies 0.69 eV below r²SCAN's, and its conduction-band bottom 0.35 eV above r²SCAN's, whose gap is 4.24 eV with the supercell's settings. Unless it is said below, a deep level stays put while those edges move, so its depth changes by that edge's shift.", "With r²SCAN, VASP also relaxed the states that are stable or nearly so in a larger supercell, of 120 atoms whose images lie 13.6 Å apart, and corrected them likewise. That changed their energies by −0.15 eV at +1, +0.03 eV at 0, +0.01 eV at −1, −0.01 eV at −1 with the hole trapped and 0.00 eV at −2. The results include those changes, while the structures and the relaxation that follows a capture are the first cell's. Any other charge takes the change of the nearest one that was repeated without a trapped carrier. Counting from the valence-band top, the first cell alone gave (+1/0) at 0.62 eV; (0/−2) at 1.04 eV. Not all of that is settled. A still larger cell might move (+1/0) by up to as much again, either way.", "The level (0/−2) takes more than one electron at once (negative U), and there the charge −1 lies 0.12 eV higher with its hole self-trapped (and its self-interaction taken out).", "At a charge of −2, it has 7 O at 2.54 to 2.92 Å, where La had 7 O at 2.37 to 2.73 Å. At a charge of 0, it has 5 O at 2.41 to 2.79 Å, where La had 7 O at 2.37 to 2.73 Å (of which 2 O are now 3.00 to 3.07 Å away), and one O atom has moved 2.0 Å off its site, and two O have formed a bond of 1.49 Å. At a charge of +1, with one unpaired electron and 78% of the atoms' spin on two O, it has 7 O at 2.49 to 2.83 Å, where La had 7 O at 2.37 to 2.73 Å, and lies 0.6 Å off the site, and 2 O atoms have moved 0.7 to 0.8 Å off their sites, and two O have formed a bond of 1.36 Å.", "The following capture's numbers are only for information, and aren't settled, since one of its two states is never stable. At a charge of −1 the defect can capture an electron from the conduction-band bottom, which frees 4.38 eV. The atoms then move, by 3.4 amu^½ Å in mass-weighted distance, and give 0.96 eV to phonons, so the emission peaks at 3.42 eV. Of that relaxation, 0.38 eV is the correction for the cell's size, mostly for the ions' polarisation beyond it. The motion and its forces are only those within the cell. By the forces that set off that motion, the phonons' mean energy is 41 meV, and so the Huang–Rhys factor is 24. That makes the band 0.47 eV wide at half its height in the cold, and 0.57 eV at 300 K. The two states' parabolas cross 3.0 eV up, which is the classical barrier to capture without light. Any error in HSE06's gap passes into these energies. This capture is at the level (−1/−2), 0.90 eV above the valence-band top and 4.38 eV below the conduction-band bottom. That isn't among the levels above, since the state at a charge of −1 misses being stable by 0.12 eV where it comes nearest. In that state the hole traps itself. 76% of its orbital is on one O. The O's 5 bonds to La, of 2.47 to 2.84 Å, lengthen by between 0.00 and 0.20 Å, and its bond to K, of 2.90 Å, shortens by 0.06 Å.", "At a charge of +1, but for the move of the valence-band top to HSE06's, holes are bound hardly more deeply than in the perfect crystal, if at all, and may lie on the host. So that charge isn't counted. Whether a charge more positive than 0 is stable isn't known, since that turns on an energy that this method can't give.", "These numbers aren't settled, and are only for information. With the Fermi level at the valence-band top, the formation energy came out at 1.94 eV at a charge of +1. Counted from the valence-band top, the runs put the level (+1/0) at 0.80 eV.", "With the Fermi level at the valence-band top, the formation energy is 3.88 eV at a charge of −1. By these runs that charge is never stable.", "O₂ is taken as no richer than at 1000 K and 1 bar, and all else is at 0 K. With the Fermi level less than 2.89 eV below the conduction-band bottom its energy is below zero, so it would form until it had pushed the Fermi level back.", "HSE06 often makes so wide a gap too narrow, by a few tenths of an eV or, in the widest, by over 2 eV, so levels may lie further from one edge or both than is given, and one just inside the true gap may be missed. The edges' error also passes into the formation energies of charged states, and of those with a shallow or localised carrier.", "The chemical potentials rest on energies at 0 K in r²SCAN, by our DFT code, of the elements, the host and any competing phases, each relaxed within its symmetry and searched for lower magnetic states in small cells. Those phases were picked from lists of known and predicted crystals by earlier calculations and learned potentials' estimates, so one may have been missed. Unmeasured cells that seem to be only the host with a little of the guest weren't counted.", "Between the charges +1 and 0 this K's Bader charge changes by only 0.01 e, so the carriers that make that difference probably lie mostly on the host's atoms.", "Between the charges 0 and −2 this K's Bader charge changes by only 0.01 e, so the carriers that make that difference probably lie mostly on the host's atoms.", "This K has no valence electron left to give once the defect's charge is −2, so at 0 the further holes are on the host's atoms."], "on HSE06": ["Our DFT code then relaxed the perfect cell and seven of the defect's structures in HSE06, on the same lattice. The perfect cell's atoms moved by up to 0.01 Å, which gained 0.01 eV, and the defect's structures were given the same moves beforehand. The valence-band top and the gap of 5.23 eV are HSE06's by our DFT code for the crystal's own cell, whose atoms were relaxed likewise, but on a k-mesh and with its symmetry kept. That narrowed the gap by 0.05 eV.", "The study in r²SCAN has these doubts. At a charge of +1, but for the move of the valence-band top to HSE06's, holes are bound hardly more deeply than in the perfect crystal, if at all, and may lie on the host. So that charge isn't counted. Whether a charge more positive than 0 is stable isn't known, since that turns on an energy that this method can't give. The hybrid started only from its structures and what those became in the other hybrid, so a level beside a charge of +1 isn't settled here either.", "At each structure's end our DFT code searched for a lower electronic state, with the net spin free. The atoms were held in that search, so it can miss a state that is lower only once they have moved. For the states that count it found none more than 0.03 eV lower.", "At a charge of +2 the defect was also relaxed from the structure and spin that it has in DD-RSH-CAM, which gave the state that counts, whose gain on relaxing is from there.", "With r²SCAN, VASP also relaxed the states that are stable or nearly so in a larger supercell, of 120 atoms whose images lie 13.6 Å apart, and corrected them likewise. That changed their energies by −0.15 eV at +1, +0.03 eV at 0, −0.01 eV at −1 and 0.00 eV at −2. HSE06 wasn't run in that cell, and its energies at those charges are given the same changes. A still larger cell might move a level by up to as much again, either way. Any other charge takes the change of the nearest one that was repeated without a trapped carrier. Where its own hole is spread and not trapped, that state takes the change of the one without it.", "As the Fermi level rises through the gap, the defect's charge seems to go from +2 to +1, then 0, then −2. (+2/+1) isn't settled, and came out 0.64 eV above the valence-band top and 4.59 eV below the conduction-band bottom. (+1/0) isn't settled, and came out 0.71 eV above the valence-band top and 4.52 eV below the conduction-band bottom. (0/−2) lies 1.17 eV above the valence-band top and 4.07 eV below the conduction-band bottom. It takes more than one electron at once (negative U), and there the charge −1 lies 0.51 eV higher.", "Counting from the valence-band top, the study from r²SCAN's energies, in HSE06's gap of 5.28 eV on r²SCAN's structure, has (+1/0) at 0.80 eV; (0/−2) at 1.02 eV. Not all of that study's levels are settled.", "At a charge of −2, it has 7 O at 2.56 to 2.93 Å, where La had 7 O at 2.36 to 2.73 Å. At a charge of 0, it has 5 O at 2.42 to 2.82 Å, where La had 7 O at 2.36 to 2.73 Å (of which 2 O are now 3.02 to 3.09 Å away), and one O atom has moved 2.1 Å off its site, and two O have formed a bond of 1.46 Å. At a charge of +1, with one unpaired electron and 90% of the atoms' spin on two O, it has 7 O at 2.49 to 2.88 Å, where La had 7 O at 2.36 to 2.73 Å, and lies 0.6 Å off the site, and 2 O atoms have moved 0.7 to 0.9 Å off their sites, and two O have formed a bond of 1.32 Å. At a charge of +2, it has 5 O at 2.44 to 2.87 Å, where La had 7 O at 2.36 to 2.73 Å (of which 2 O are now 3.00 Å away), and one O atom has moved 2.3 Å off its site, and two O have formed a bond of 1.30 Å.", "The defect's own relaxation in HSE06 gained 0.06 eV at +2, 0.10 eV at +1, 0.04 eV at 0, 0.36 eV at −1 and 0.01 eV at −2.", "The following capture's numbers are only for information, and aren't settled, since its level isn't. At a charge of +1 the defect can capture an electron from the conduction-band bottom, which frees 4.52 eV. The atoms then rearrange, by 12.7 amu^½ Å in mass-weighted distance, and give 1.94 eV to phonons, so the emission peaks at 2.58 eV. Of that relaxation, 0.38 eV is the correction for the cell's size, mostly for the ions' polarisation beyond it. The motion and its forces are only those within the cell. An atom moves by 1.5 Å or more, even to the nearest copy of the final structure. Any error in HSE06's gap passes into these energies. So this capture's relaxation probably includes a step from one well to another, which one pair of parabolas doesn't describe, and no phonon energy, Huang–Rhys factor, barrier or width is given.", "HSE06 often makes so wide a gap too narrow, by a few tenths of an eV or, in the widest, by over 2 eV, so levels may lie further from one edge or both than is given, and one just inside the true gap may be missed.", "The search can miss holes that are trapped on separate anions, and the hybrid was given a further start for them only where its notes say so, on one choice of atoms. So a state with several holes may lie lower than any here, by some tenths of an eV or more, which would move or add levels on the valence band's side.", "This K has no valence electron left to give once the defect's charge is −2, so at 0 and +2 the further holes are on the host's atoms."], "on DD-RSH-CAM": ["Our DFT code then relaxed the perfect cell and seven of the defect's structures in DD-RSH-CAM, on the same lattice. The perfect cell's atoms moved by up to 0.01 Å, which gained 0.03 eV, and the defect's structures were given the same moves beforehand. The valence-band top and the gap of 6.23 eV are DD-RSH-CAM's by our DFT code for the crystal's own cell, whose atoms were relaxed likewise, but on a k-mesh and with its symmetry kept. That narrowed the gap by 0.07 eV. DD-RSH-CAM's share of exact exchange falls from 100% at short range to 22% at long range, which is the inverse of the crystal's electronic permittivity, and is half way between at 0.3 Å.", "The study in r²SCAN has these doubts. At a charge of +1, but for the move of the valence-band top to HSE06's, holes are bound hardly more deeply than in the perfect crystal, if at all, and may lie on the host. So that charge isn't counted. Whether a charge more positive than 0 is stable isn't known, since that turns on an energy that this method can't give. The hybrid started only from its structures and what those became in the other hybrid, so a level beside a charge of +1 isn't settled here either.", "At each structure's end our DFT code searched for a lower electronic state, with the net spin free. The atoms were held in that search, so it can miss a state that is lower only once they have moved. At a charge of +2 the state that counts is that search's, with opposed moments and no net spin, and lies 2.03 eV below the state with no net spin from which the search began, which is part of its gain on relaxing.", "At a charge of +2 the defect was also relaxed from the structure and spin that it has in HSE06, which gave no clearly lower state that it holds tightly.", "With r²SCAN, VASP also relaxed the states that are stable or nearly so in a larger supercell, of 120 atoms whose images lie 13.6 Å apart, and corrected them likewise. That changed their energies by −0.15 eV at +1, +0.03 eV at 0, −0.01 eV at −1 and 0.00 eV at −2. DD-RSH-CAM wasn't run in that cell, and its energies at those charges are given the same changes. A still larger cell might move a level by up to as much again, either way. Any other charge takes the change of the nearest one that was repeated without a trapped carrier. Where its own hole is spread and not trapped, that state takes the change of the one without it.", "As the Fermi level rises through the gap, the defect's charge seems to go from +2 to 0, then −2. (+2/0) isn't settled, and came out 1.57 eV above the valence-band top and 4.66 eV below the conduction-band bottom. It takes more than one electron at once (negative U), and there the charge +1 lies 0.14 eV higher. (0/−2) lies 1.96 eV above the valence-band top and 4.27 eV below the conduction-band bottom. It takes more than one electron at once (negative U), and there the charge −1 lies 0.31 eV higher.", "Counting from the valence-band top, the study from r²SCAN's energies, in HSE06's gap of 5.3 eV, has (+1/0) at 0.80 eV; (0/−2) at 1.02 eV. That puts (+1/0) 4.49 eV and (0/−2) 4.26 eV below HSE06's conduction-band bottom. Not all of that study's levels are settled.", "At a charge of −2, it has 7 O at 2.57 to 2.94 Å, where La had 7 O at 2.36 to 2.73 Å. At a charge of 0, it has 5 O at 2.43 to 2.82 Å, where La had 7 O at 2.36 to 2.73 Å (of which 2 O are now 3.02 to 3.11 Å away), and one O atom has moved 2.1 Å off its site, and two O have formed a bond of 1.44 Å. At a charge of +2, it has 6 O at 2.44 to 2.94 Å, where La had 7 O at 2.36 to 2.73 Å (of which 1 O is now 2.99 Å away), and lies 0.3 Å off the site, and one O atom has moved 2.3 Å off its site, and two O have formed a bond of 1.27 Å.", "The defect's own relaxation in DD-RSH-CAM gained 2.57 eV at +2, 0.21 eV at +1, 0.09 eV at 0, 0.66 eV at −1 and 0.03 eV at −2.", "The following capture's numbers are only for information, and aren't settled, since one of its two states isn't counted as stable. At a charge of 0 the defect can capture an electron from the conduction-band bottom, which frees 3.96 eV. The atoms then rearrange, by 11.5 amu^½ Å in mass-weighted distance, and give 3.73 eV to phonons, so the emission peaks at 0.23 eV. Of that relaxation, 0.34 eV is the correction for the cell's size, mostly for the ions' polarisation beyond it. The motion and its forces are only those within the cell. An atom moves by 1.5 Å or more, even to the nearest copy of the final structure. By the forces that set off that motion, the phonons' mean energy is 17 meV, and so the Huang–Rhys factor is 214. That makes the band 0.60 eV wide at half its height in the cold, and 1.05 eV at 300 K. The two states' parabolas cross 0.00 eV up, which is the classical barrier to capture without light. Any error in DD-RSH-CAM's gap passes into these energies. This capture is at the level (0/−1), 2.27 eV above the valence-band top and 3.96 eV below the conduction-band bottom. That isn't among the levels above, since the state at a charge of −1 misses being stable by 0.31 eV where it comes nearest. In that state, with one unpaired electron and 89% of the atoms' spin on one O, it has 7 O at 2.53 to 2.93 Å, where La had 7 O at 2.36 to 2.73 Å.", "In our tests on oxides of Zn, Cd or main-group metals, DD-RSH-CAM's gap was usually wider than the measured one, in nine of them by 0.7 eV on average. So this gap may be too wide, and levels may lie nearer one edge or both than is given.", "The search can miss holes that are trapped on separate anions, and the hybrid was given a further start for them only where its notes say so, on one choice of atoms. So a state with several holes may lie lower than any here, by some tenths of an eV or more, which would move or add levels on the valence band's side.", "This K has no valence electron left to give once the defect's charge is −2, so at 0 and +2 the further holes are on the host's atoms."]}, "run_times": ["HSE06 single point, with a search for lower states, in our DFT code, 2 runs (60 atoms): 255 to 315 s each on 8 vCPUs (AMD EPYC, Intel Xeon).", "HSE06 relaxation, with a search for lower states, in our DFT code, 10 runs (60 atoms): 194 to 4,109 s each on 8 vCPUs (AMD EPYC, Intel Xeon).", "HSE06 band edges of the host in our DFT code (5 atoms): 12 s on 16 vCPUs (AMD EPYC).", "HSE06 relaxation of the host's own cell in our DFT code (5 atoms): 23 s on 8 vCPUs (AMD EPYC).", "HSE06 band edges of the host in our DFT code (5 atoms): 26 s on 8 vCPUs (AMD EPYC).", "DD-RSH-CAM single point, with a search for lower states, in our DFT code, 2 runs (60 atoms): 382 to 995 s each on 8 vCPUs (AMD EPYC, Intel Xeon).", "DD-RSH-CAM relaxation, with a search for lower states, in our DFT code, 10 runs (60 atoms): 399 to 8,196 s each on 8 vCPUs (AMD EPYC, Intel Xeon).", "DD-RSH-CAM band edges of the host in our DFT code (5 atoms): 14 s on 16 vCPUs (AMD EPYC).", "DD-RSH-CAM relaxation of the host's own cell in our DFT code (5 atoms): 40 s on 8 vCPUs (Intel Xeon).", "DD-RSH-CAM band edges of the host in our DFT code (5 atoms): 98 s on 8 vCPUs (Intel Xeon).", "HSE06 single point of a reference in our DFT code, 2 runs (1 to 4 atoms): 16 to 67 s each on 8 vCPUs (AMD EPYC).", "r²SCAN single point, with a search for lower states, in our DFT code, 4 runs (60 atoms): 45 to 166 s each on 8 vCPUs (AMD EPYC, Intel Xeon).", "r²SCAN single point of a reference in our DFT code, 2 runs (1 to 4 atoms): 4 to 5 s each on 8 vCPUs (AMD EPYC).", "G₀W₀ of the host in our DFT code (5 atoms): 14 s on 16 vCPUs (AMD EPYC).", "G₀W₀ of a doped supercell in our DFT code (60 atoms): 310 s on 16 vCPUs (Intel Xeon)."]}